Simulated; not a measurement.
{"title": "A matched pair for the selective deposition of Ru: Ru(EtCp)₂, with acetone as the inhibitor, on Cu(111) and on SiOCH", "precursor": "Ru(EtCp)₂ [bis(ethylcyclopentadienyl)ruthenium]", "inhibitor": "acetone", "series": ["Selective deposition: Ru(EtCp)₂ [bis(ethylcyclopentadienyl)ruthenium], after each inhibitor, on two surfaces. The first is bare Cu(111), and the second is methylated amorphous SiO₂ (a model of SiOCH), with 2.8 Si–CH₃ and 1.4 OH per nm²"], "method": "Plane-wave PAW DFT, on periodic slabs. Learned potentials quenched any glass and proposed the poses and paths, and r²SCAN+rVV10 refined the lowest, so it gives the structures, bond lengths and charges. The other functionals' energies are single points on those structures, with hybrids only where the slab has a gap. A lower pose or path may exist, and only a few sorts of first reaction were searched. On a layer those were up to three sorts at what is left of the surface, and one attack on the inhibitor.", "known_errors": "Such calculations failed our test of whether they predict a measured selectivity. A kinetic rule, which we fixed beforehand, turned their energies into a call of growth on one surface, on the other, or with no selectivity. It was right for 22 of 50 published cases (44%), where always saying “no selectivity” is right for 25. Of the 25 selective cases it got 6 and had 3 backwards, and it called 9 of the other 25 selective. Where all the functionals agreed it was right for 19 of 38. On 24 further cases it got 11, as does that same guess. This tests the slabs, the energies and that rule together, and says nothing of any one energy's accuracy. The simpler comparisons of rates that are given here weren't tested themselves, and neither they nor the methods' agreement should be read as a forecast of whether or where a film grows. Each surface is one small, ideal patch, which is taken to stay as it is. A rate is that of the most reactive site that was found, however scarce, so a face with few such sites can seem as reactive as one with many. Steps, grain boundaries, dirt, later reactions, the precursor's decomposition in the gas and the growth of nuclei are left out, so a ratio of first steps' rates isn't a film's selectivity. This method's transition states missed our check against measurements: r²SCAN+rVV10 put 18 of 19, mostly of small molecules on silicon and metals, lower against the gas than experiments do, and was off by 0.38 eV on average (76% of their mean size, or 3.7 decades in a rate at 250 °C), and rev-vdW-DF2 by 0.30 eV (59%). A second check judged r²SCAN+rVV10's mean errors by pass marks that we fixed beforehand. Its measurements are mostly of small molecules, and its desorptions mostly of weakly bound ones, near 200 K. The 55 free-energy barriers to desorption from metals were 22% off, mostly too high, which passes, but is no better than guessing one value for all (rev-vdW-DF2 was 30% off, mostly too low, and misses). Without Au and Ag r²SCAN+rVV10's error is 32%, which would miss. The 31 on bare oxides and graphite were 18% off, which passes (rev-vdW-DF2 was 29% off, and misses). The 20 prefactors of desorption were 1.5 decades off, mostly too high, which only just passes, but is no better than guessing one value for all. The 16 free-energy barriers to a first reaction on metals were 26% off, mostly too low, which misses (rev-vdW-DF2 was 26% off, mostly too low, and misses). The 14 free-energy barriers to a layer's decomposition on metals were 51% off, mostly too high, which misses, and is no better than guessing one value for all (rev-vdW-DF2 was 50% off, and misses). The worst was four times too high, in a perfect layer that left its fragments no free site, and 3 more layers gave no value. The 10 chances that a precursor reacts at a collision were 4.2 decades off, too high in 8, which misses, and is no better than guessing one value for all (rev-vdW-DF2 was 4.0 decades off, too high in 8, and misses). About half of those references are our estimates from the dose that saturates a face, whereas the calculation is for its best site. The 12 chances that H₂ or CH₄ reacts at a collision with a metal were 1.6 decades off, too high in 12, which passes (rev-vdW-DF2 was 1.0 decades off, too high in 10, and passes). The 43 full layers' densities were 27% off, which misses. On metals the outcome was right for 42 of 43 molecules that react on heating, and 18 of 27 that leave whole, which misses. Another 5 of its slowest cases hadn't ended. No rate was checked for a precursor of Mo, Ru or Hf, on a native oxide, or for any precursor on a layer. The SiOCH slab may not be in its lowest form. ", "definitions": "Energies are electronic ones, in eV, with no zero-point term. A binding energy, a top and a reaction energy count from the surface and the molecule apart, and are negative where they lie lower. A reaction's top is its highest saddle, or what stands in for one, and its products may lie higher still. Its barrier is that top above the whole molecule's bound state, as it's given. No barrier was searched between that state and the gas or a path's start, so the desorption barrier is taken as the binding's size. A reaction's values are those of the site where its path was followed, and its product may lie lower at another. A table of the fastest reaction's rates takes each method's own fastest at each temperature. But on a layer each reaction's way in from the gas was followed too, and gives the top where it's the harder step. A star marks what is bound to the surface, and ·H a molecule or ligand that has taken up a hydrogen.", "rates": {"about": "Rates are by transition-state theory, from each named method's energies on r²SCAN+rVV10's structures, with a value for each temperature. The spread is the range of the methods' logarithms. rev-vdW-DF2 and optB88-vdW are close kin, so their agreement shows little. Gases are ideal, with their translation, rigid rotation, symmetry number and spin. Calculated vibrations are r²SCAN+rVV10's harmonic ones, of the whole molecule and of the surface's light atoms that it engages. A small imaginary one counts as real, and any under 50 cm⁻¹ is raised to that. Estimated vibrations come from a rule of ours, which turns a gas's rigid motions into soft vibrations and is fitted to calculated ones, so their prefactors are only typical ones. On 919 calculated states, most of them outside that fit, it misses the free energy's thermal part by 12% on average (about 13-fold in a rate at 280 °C), and by far more with bulky ligands, so it's shifted to match a like calculated state where there is one. Every site is taken to cover 0.2 nm², to match the calculated one, to ignore its neighbours and to trap each molecule that strikes it while it's empty. Desorption follows from that by detailed balance. “At once” marks a constant over kT/h, about 10¹³ s⁻¹, where this theory fails and no spread is given. A reaction's rate is how fast an unreacted site is converted for good, if that were its only reaction. A product can fall back until its by-product leaves, or until a further step uses it up, which is assumed to take a second. Only the time that a site spends unreacted is counted, so a rate can exceed that step's. An H atom that splits off an arriving molecule on a metal is assumed not to return. The rate includes the wait for a molecule, so it can't exceed the collisions, and methods that all reach that limit may still differ on the barrier. Tunnelling, other conformers and a weakly bound molecule's free gliding are left out, so the spread isn't the whole error. These are single steps on an ideal face, and not rates of growth.", "celsius": [150, 250, 350], "pressures_Pa": {"precursor": 10, "inhibitor": 100}}, "surfaces": {"Cu(111)": {"is": "bare Cu(111)", "work_function_eV": {"r²SCAN+rVV10": 4.93}}, "SiOCH": {"is": "methylated amorphous SiO₂ (a model of SiOCH), with 2.8 Si–CH₃ and 1.4 OH per nm²", "note": "This is one patch of 1.5 nm² of one glass, whose sites differ from each other and from other patches'. It has strained small rings, and hollows about 5 Å deep. Its methyls are all on top, where a real low-k film also has them inside, and often pores.", "slab's_band_edges_from_the_vacuum_eV": {"r²SCAN+rVV10": {"highest_filled": -7.73, "lowest_empty": -1.43}, "HSE06-D3(BJ)": {"highest_filled": -8.57, "lowest_empty": -1.24}}}}, "precursor_on_the_clean_surfaces": {"Cu(111)": {"cell": "0.88 nm², 64 atoms before the gas, 4×4 k-points and 510 eV", "whole_molecule": {"held_by": "no bond or hydrogen bond, going by distances", "shortest_distances_Å": {"its H to the face's Cu": 2.29}, "bader_charge_of_the_bound_molecule_e": -0.06, "binding_energy_eV": {"r²SCAN+rVV10": -1.11, "rev-vdW-DF2": -0.88, "optB88-vdW": -1.16, "spread": "0.28 eV (25%)"}, "vibrations": "calculated", "desorption": {"log10_prefactor_per_second_at_250_C": 16.8, "log10_rate_constant_per_second": {"r²SCAN+rVV10": [4.1, 6.6, 8.2], "rev-vdW-DF2": [6.8, 8.8, 10.0], "optB88-vdW": [3.6, 6.1, 7.8], "spread": [3.2, 2.7, 2.2]}}}, "fastest_reaction_by_r²SCAN+rVV10_at_250_C": {"equation": "Ru(EtCp)₂ → C₁₄H₁₇Ru* + H*, by C–H scission", "doubts": ["Some of these results are doubtful; see the notes after them."], "sort": "scission of one of its C–H bonds", "lengths_at_its_top_Å": {"C–H, parting": 1.61}, "bader_charge_of_the_gas's_atoms_at_its_end_e": -0.65, "barrier_eV": {"r²SCAN+rVV10": 1.07, "rev-vdW-DF2": 1.22, "optB88-vdW": 1.33, "spread": "0.26 eV (24%)"}, "top_eV": {"r²SCAN+rVV10": -0.04, "rev-vdW-DF2": 0.34, "optB88-vdW": 0.17, "spread": "0.38 eV"}, "reaction_energy_eV": {"r²SCAN+rVV10": -1.02, "rev-vdW-DF2": -0.47, "optB88-vdW": -0.62, "spread": "0.55 eV (54%)"}, "vibrations": "calculated and estimated", "log10_prefactor_per_second_at_250_C": 12.4, "notes_on_the_results": {"doubts": ["By r²SCAN+rVV10 at 250 °C its H could return within a second, so its rate holds only if that H is carried off.", "On its path the molecule comes near its periodic image, so the values include that contact."]}}, "log10_rate_of_the_fastest_reaction_per_site_per_second": {"r²SCAN+rVV10": [1.4, 1.3, 1.0], "rev-vdW-DF2": [-2.8, -2.4, -2.1], "optB88-vdW": [-1.5, -0.8, -0.7], "spread": [4.2, 3.7, 3.1]}, "other_reactions": [{"equation": "Ru(EtCp)₂ → Ru(EtCp)* + EtCp*", "doubts": ["Its top is the highest structure on the lowest way through all that DFT's search calculated, and may be no true saddle.", "Some of these results are doubtful; see the notes after them."], "r²SCAN+rVV10": {"top_eV": 0.21, "reaction_energy_eV": -0.8}, "notes_on_the_results": {"doubts": ["At 250 °C its product mostly falls back.", "On its path the molecule comes near its periodic image, so the values include that contact."]}}]}, "SiOCH": {"cell": "1.45 nm², 109 atoms before the gas, 1×1 k-points and 540 eV", "whole_molecule": {"held_by": "no bond or hydrogen bond, going by distances", "shortest_distances_Å": {"its C to the face's H": 2.1}, "bader_charge_of_the_bound_molecule_e": 0.03, "binding_energy_eV": {"r²SCAN+rVV10": -0.84, "rev-vdW-DF2": -0.77, "optB88-vdW": -1.1, "HSE06-D3(BJ)": -0.97, "ωB97M-V": -0.9, "spread": "0.33 eV (39%)"}, "vibrations": "calculated", "desorption": {"log10_prefactor_per_second_at_250_C": 17.3, "log10_rate_constant_per_second": {"r²SCAN+rVV10": [8.6, 10.3, 11.4], "rev-vdW-DF2": [9.3, 10.9, 11.9], "optB88-vdW": [5.5, 7.8, 9.3], "HSE06-D3(BJ)": [7.0, 9.0, 10.3], "ωB97M-V": [7.8, 9.6, 10.8], "spread": [3.8, 3.1, 2.6]}}}, "fastest_reaction_by_r²SCAN+rVV10_at_250_C": {"equation": "O–H* + Ru(EtCp)₂ → O–Ru(EtCp)* + EtCpH", "doubts": ["Some of these results are doubtful; see the notes after them."], "sort": "exchange of its EtCp with the face's O–H", "lengths_at_its_top_Å": {"O–H, parting": 1.24, "H–C, forming": 1.35, "Ru–O, forming": 2.17}, "barrier_eV": {"r²SCAN+rVV10": 2.02, "rev-vdW-DF2": 1.98, "optB88-vdW": 1.91, "HSE06-D3(BJ)": 2.21, "ωB97M-V": 2.35, "spread": "0.44 eV (22%)"}, "top_eV": {"r²SCAN+rVV10": 1.18, "rev-vdW-DF2": 1.2, "optB88-vdW": 0.81, "HSE06-D3(BJ)": 1.24, "ωB97M-V": 1.44, "spread": "0.63 eV (53%)"}, "reaction_energy_with_the_by_product_in_the_gas_eV": {"r²SCAN+rVV10": 1.98, "rev-vdW-DF2": 1.89, "optB88-vdW": 1.57, "HSE06-D3(BJ)": 1.96, "ωB97M-V": 2.02, "spread": "0.45 eV (23%)"}, "desorption_barrier_of_the_by_product_eV": {"r²SCAN+rVV10": 1.73, "rev-vdW-DF2": 1.62, "optB88-vdW": 1.71, "HSE06-D3(BJ)": 1.57, "ωB97M-V": 1.57, "spread": "0.16 eV (9%)"}, "vibrations": "calculated", "log10_prefactor_per_second_at_250_C": 12.2, "notes_on_the_results": {"doubts": ["A stretch of its way has no located saddle, and a higher one may lie there."]}}, "log10_rate_of_the_fastest_reaction_per_site_per_second": {"r²SCAN+rVV10": [-18.6, -14.5, -11.5], "rev-vdW-DF2": [-17.8, -13.6, -10.9], "optB88-vdW": [-13.9, -10.6, -8.3], "HSE06-D3(BJ)": [-18.7, -14.3, -11.4], "ωB97M-V": [-19.5, -15.1, -12.5], "spread": [5.6, 4.5, 4.2]}}}, "inhibitor_on_the_clean_surfaces": {"Cu(111)": {"cell": "0.88 nm², 64 atoms before the gas, 4×4 k-points and 540 eV", "whole_molecule": {"held_by": "1 bond between its O and the face's Cu", "shortest_distances_Å": {"its O to the face's Cu": 2.12}, "bader_charge_of_the_bound_molecule_e": -0.02, "binding_energy_eV": {"r²SCAN+rVV10": -0.62, "rev-vdW-DF2": -0.42, "optB88-vdW": -0.5, "spread": "0.20 eV (32%)"}, "vibrations": "calculated", "desorption": {"log10_prefactor_per_second_at_250_C": 15.7, "log10_rate_constant_per_second": {"r²SCAN+rVV10": [9.4, 10.6, 11.4], "rev-vdW-DF2": [11.8, 12.6, 13.1], "optB88-vdW": [10.9, 11.8, 12.4], "spread": [2.4, 2.0, 1.7]}}}, "fastest_reaction_by_r²SCAN+rVV10_at_250_C": {"equation": "acetone → C₃H₅O* + H*, by C–H scission", "doubts": ["Some of these results are doubtful; see the notes after them."], "sort": "scission of one of its C–H bonds", "lengths_at_its_top_Å": {"C–H, parting": 1.69}, "bader_charge_of_the_gas's_atoms_at_its_end_e": -0.85, "barrier_eV": {"r²SCAN+rVV10": 0.9, "rev-vdW-DF2": 1.0, "optB88-vdW": 1.07, "spread": "0.17 eV (19%)"}, "top_eV": {"r²SCAN+rVV10": 0.29, "rev-vdW-DF2": 0.59, "optB88-vdW": 0.57, "spread": "0.30 eV (103%)"}, "reaction_energy_eV": {"r²SCAN+rVV10": -0.61, "rev-vdW-DF2": -0.08, "optB88-vdW": -0.06, "spread": "0.55 eV (90%)"}, "vibrations": "calculated", "log10_prefactor_per_second_at_250_C": 11.4, "notes_on_the_results": {"doubts": ["By r²SCAN+rVV10 at 250 °C its H could return within a second, so its rate holds only if that H is carried off.", "Its reaction energy is that of a lower form of the product, to which no way was calculated."]}}, "log10_rate_of_the_fastest_reaction_per_site_per_second": {"r²SCAN+rVV10": [-1.1, -0.7, -0.4], "rev-vdW-DF2": [-4.6, -3.6, -2.8], "optB88-vdW": [-4.5, -3.4, -2.7], "spread": [3.5, 2.9, 2.4]}}, "SiOCH": {"cell": "1.45 nm², 109 atoms before the gas, 1×1 k-points and 540 eV", "whole_molecule": {"held_by": "1 hydrogen bond between its O and the face's H", "shortest_distances_Å": {"its O to the face's H": 1.7}, "bader_charge_of_the_bound_molecule_e": 0.03, "binding_energy_eV": {"r²SCAN+rVV10": -0.83, "rev-vdW-DF2": -0.79, "optB88-vdW": -0.98, "HSE06-D3(BJ)": -0.86, "ωB97M-V": -0.84, "spread": "0.19 eV (23%)"}, "vibrations": "calculated", "desorption": {"log10_prefactor_per_second_at_250_C": 16.8, "log10_rate_constant_per_second": {"r²SCAN+rVV10": [8.2, 9.9, 11.0], "rev-vdW-DF2": [8.7, 10.2, 11.3], "optB88-vdW": [6.5, 8.5, 9.8], "HSE06-D3(BJ)": [7.8, 9.5, 10.7], "ωB97M-V": [8.1, 9.8, 10.9], "spread": [2.2, 1.7, 1.5]}}}, "fastest_reaction_by_r²SCAN+rVV10_at_250_C": {"equation": "O–H* + acetone → O–(acetone·H)*", "doubts": ["Some of these results are doubtful; see the notes after them."], "sort": "addition of the face's O–H across its C=O bond", "lengths_at_its_top_Å": {"O–H, parting": 1.59, "H–O, forming": 1.03, "C–O, forming": 2.19}, "bader_charge_of_the_gas's_atoms_at_its_end_e": 0.05, "barrier_eV": {"r²SCAN+rVV10": 1.82, "rev-vdW-DF2": 1.75, "optB88-vdW": 1.81, "HSE06-D3(BJ)": 1.94, "ωB97M-V": 1.96, "spread": "0.21 eV (12%)"}, "top_eV": {"r²SCAN+rVV10": 0.99, "rev-vdW-DF2": 0.96, "optB88-vdW": 0.83, "HSE06-D3(BJ)": 1.08, "ωB97M-V": 1.12, "spread": "0.29 eV (29%)"}, "reaction_energy_eV": {"r²SCAN+rVV10": -0.48, "rev-vdW-DF2": -0.36, "optB88-vdW": -0.47, "HSE06-D3(BJ)": -0.49, "ωB97M-V": -0.5, "spread": "0.14 eV (29%)"}, "vibrations": "calculated", "log10_prefactor_per_second_at_250_C": 12.0, "notes_on_the_results": {"doubts": ["By r²SCAN+rVV10 at 250 °C its product mostly falls back, so its rate rests on the assumed further step, and would be higher if that is quicker."]}}, "log10_rate_of_the_fastest_reaction_per_site_per_second": {"r²SCAN+rVV10": [-11.8, -10.2, -10.6], "rev-vdW-DF2": [-11.5, -11.2, -11.5], "optB88-vdW": [-10.1, -10.2, -10.7], "HSE06-D3(BJ)": [-12.9, -10.5, -10.5], "ωB97M-V": [-13.4, -10.8, -10.5], "spread": [3.3, 1.0, 1.0]}, "other_reactions": [{"equation": "acetone → C₃H₆O(CH₃)*, with what it took from the face in brackets", "r²SCAN+rVV10": {"top_eV": 2.16, "reaction_energy_eV": -1.54}}]}}, "inhibitor_layers": {"Cu(111)": {"form": "a layer of C₃H₅O from acetone, held by C–Cu and O–Cu bonds (acetone → C₃H₅O* + ½ H₂)", "molecules_in_the_cell": 7, "molecules_per_nm2": 4.7, "height_Å": 4.5, "bonds_to_the_face": {"C–Cu": {"for_each_molecule": 1.7, "mean_Å": 2.21}, "O–Cu": {"for_each_molecule": 1.0, "mean_Å": 2.08}}, "share_of_the_face_hidden_from_above": 0.97, "widest_opening_from_above_Å": 0.9, "widest_opening_with_one_missing_Å": 2.9, "energy_of_adding_the_first_eV": {"r²SCAN+rVV10": -0.28, "rev-vdW-DF2": 0.11, "optB88-vdW": 0.1, "spread": "0.39 eV (139%)"}, "notes_on_the_results": {"doubts": ["At 200 °C, with the inhibitor at 100 Pa and what it gives off at 0.1 Pa, this layer's free energy is about 2.3 eV a cell above that of the clean face, by r²SCAN+rVV10 and a lone molecule's thermal terms. So it would fill only with more of the inhibitor, or less of that gas."]}}, "SiOCH": {"no_layer": "No layer was built, since by r²SCAN+rVV10 the whole molecule leaves within a second even at 100 °C, and no reaction that was found would leave a lasting product within an hour at 1 kPa and up to 400 °C."}}, "precursor_on_a_full_layer": {"Cu(111)": "It wasn't calculated, since this layer isn't shown to stay at any of these temperatures, by any of the methods."}, "precursor_on_a_layer_with_one_molecule_missing": {"Cu(111)": "It wasn't calculated, since this layer isn't shown to stay at any of these temperatures, by any of the methods."}, "comparison": {"about": "These are calculated steps on ideal slabs, and no forecast of whether or where a film grows, even where the methods agree. A rule that we built on such steps called 22 of 50 published cases of selective deposition rightly (44%), where always saying “no selectivity” gets 25. What follows comes from the same states as the rates above. The precursor's uptake is how often an empty site gains it for at least a second. Where the bound molecule stays that long, every collision is assumed to count, less any that a calculated saddle before that state turns back. Otherwise it's the collisions times the chance of its likeliest reaction that leaves its central atom there. It has a range where a product can fall back or carry that atom off, or where the whole molecule, if it ignored its neighbours, would fill most sites but leaves within a second, as the further step that uses that state up takes a second or no time. Where r²SCAN+rVV10 has a by-product leave within that second, its calculated exit is the further step, and gives no range. By our own criterion the inhibitor stays where a lone molecule takes the layer's form within 100 s at 100 Pa, and then can't return to the gas within a second. A form that loses an H to a metal, or an acidic one to a bare metallic nitride's N or a metal's adsorbed O (whose hop to the metal is assumed), stays instead unless it's over 0.2 eV uphill in free energy, with that H adsorbed or gone as H₂ at 0.1 Pa, and always where we lack the H's energy. The layer is then taken to be complete, unless heat removes one of its molecules, or takes one over the top of a scission on a metal (other than a β hydrogen's), within a second, which may only thin it, and the precursor then has no rate. Nor has it where a form that wouldn't last crosses such a top, or loses one of two fragments other than H, sooner than it returns to the gas. Otherwise, where no form stays the surface is taken to be clean, though a few molecules may still break there, and where only another form does, whose layer wasn't calculated, the precursor has no rate. A layer is full by our own cut-off on what a further molecule gains, and a missing molecule's site is as it was before the inhibitor came. Further bonds, cross-links and reactions of a molecule's leftover ligands are left out, and only a few sorts of loss were searched. A form that has given off a by-product is assumed not to return, though on a hydroxylated oxide it might, by taking a neighbouring OH's proton.", "the_inhibitor's_fate": {"Cu(111)": {"r²SCAN+rVV10": ["doesn't stay", "doesn't stay", "doesn't stay"], "rev-vdW-DF2": ["doesn't stay", "doesn't stay", "doesn't stay"], "optB88-vdW": ["doesn't stay", "doesn't stay", "doesn't stay"]}, "SiOCH": {"r²SCAN+rVV10": ["reacts too slowly to stay", "reacts too slowly to stay", "reacts too slowly to stay"], "rev-vdW-DF2": ["reacts too slowly to stay", "reacts too slowly to stay", "reacts too slowly to stay"], "optB88-vdW": ["reacts too slowly to stay", "reacts too slowly to stay", "reacts too slowly to stay"], "HSE06-D3(BJ)": ["reacts too slowly to stay", "reacts too slowly to stay", "reacts too slowly to stay"], "ωB97M-V": ["reacts too slowly to stay", "reacts too slowly to stay", "reacts too slowly to stay"]}}, "log10_of_the_precursor's_uptake_on_Cu(111)_over_that_on_SiOCH": {"without the inhibitor": {"r²SCAN+rVV10": ["16.4 to 22.8", 15.8, 12.6], "rev-vdW-DF2": ["12.1 to 15.0", 11.2, 8.9], "optB88-vdW": ["9.4 to 18.1", 9.8, 7.6], "spread": [7.8, 6.0, 5.0]}}, "at_250_C": {"the inhibitor": "By r²SCAN+rVV10, on Cu(111) the inhibitor doesn't stay, and on SiOCH it reacts too slowly to stay.", "without the inhibitor": "By r²SCAN+rVV10, on Cu(111) the precursor is taken up by reacting (Ru(EtCp)₂ → C₁₄H₁₇Ru* + H*, by C–H scission), at about 10^1 s⁻¹. On Cu(111) that holds only if the H that it loses doesn't return. On SiOCH the precursor is taken up by reacting (O–H* + Ru(EtCp)₂ → O–Ru(EtCp)* + EtCpH), at under 10^-10 s⁻¹. On SiOCH part of that reaction's way has no calculated top, so the rate may be too high. Its calculated uptake is at least tenfold faster on Cu(111) by all 3 methods."}}, "run_times": {"about": "Measured hours of all the calculations that this pair draws on, most of which other records share. A card is a GPU.", "programs": ["dft", "dft", "PET-MAD-S 1.6.0", "simple-dftd3 1.7"], "r²SCAN+rVV10": {"core_hours": 1058.01, "card_hours": 0.04}, "rev-vdW-DF2": {"core_hours": 80.51}, "optB88-vdW": {"core_hours": 85.13}, "HSE06-D3(BJ)": {"core_hours": 12.33, "card_hours": 0.03}, "ωB97M-V": {"core_hours": 34.05, "card_hours": 0.09}, "searches, and other runs": {"core_hours": 276.89, "card_hours": 0.12}}}